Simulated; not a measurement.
{"formula": "Pd12AgSn3", "space_group": "P4/mmm", "property": "Mössbauer parameters", "of": {"nucleus": "119Sn"}, "method": {"name": "r²SCAN", "program": "dft", "known_error": "In our tests its isomer shifts missed 27 measured ones by 0.12 mm/s on average, and its splittings were typically a quarter off, and too large for tin(II)."}, "notes": ["The parameters are for atoms at rest. Velocities are for the γ ray of 23.87 keV. The splitting has the sign of eQVzz, for the excited level's tabulated quadrupole moment Q of −132 mb (Stone, IAEA, INDC(NDS)-0833, 2021). A site's number counts its element's sites in the structure's order.", "The isomer shift is against CaSnO₃ or SnO₂, from the density at the nucleus by a straight line that is fitted to the measured shifts of 27 sites. How well it ranks similar crystals hasn't been tested.", "Spin–orbit coupling is left out, which can move the gradients at and beside Sn. In our tests it moved some heavy elements' by next to nothing, and Bi's in Bi₂Se₃ by over half."], "caution": "Some of these results are doubtful; see the notes after them.", "structure": {"cell": {"a": 4.007, "c": 15.839}, "sites": [["Pd", "1a", 0, 0, 0], ["Pd", "1b", 0, 0, 0.5], ["Pd", "2g", 0, 0, 0.25], ["Pd", "4i", 0, 0.5, 0.1249], ["Pd", "4i", 0, 0.5, 0.374], ["Ag", "1c", 0.5, 0.5, 0], ["Sn", "1d", 0.5, 0.5, 0.5], ["Sn", "2h", 0.5, 0.5, 0.2458]], "relaxed_in": "r²SCAN", "starting_structure": "a calculated one from the Alexandria database"}, "values": {"sites": {"Sn1": {"isomer_shift_mm_per_s": 1.69, "quadrupole_splitting_mm_per_s": 0.01}, "Sn2": {"isomer_shift_mm_per_s": 1.6, "quadrupole_splitting_mm_per_s": 0.17, "Vzz_1e21_V_per_m2": -2.01, "asymmetry": 0, "Vzz_axis": "along c"}}, "mean_isomer_shift_mm_per_s": 1.63}, "ground_state": {"method": "r²SCAN", "program": "dft", "energy_above_hull_meV_per_atom": 23, "magnetic_order": "none"}, "notes_on_the_results": {"notes": ["At Sn1, a coarser mesh of k-points changes the quadrupole splitting by 0.01 mm/s.", "So its gradient, in 10²¹ V/m², isn't given as a value: Vzz = −0.121 along c and η = 0.", "By Löwdin's projections, Sn1's valence shell holds 1.42 s and 2.47 p electrons, of which the p orbital along the axis of Vzz holds 0.82 electrons, and the two across it 0.82 each on average; Sn2's valence shell holds 1.38 s and 2.49 p electrons, of which the p orbital along the axis of Vzz holds 0.85 electrons, and the two across it 0.82 each on average. These counts move charge from anions to cations, so they compare only between sites with like neighbours, and to about 0.03 electron. In our tests an imbalance of under 0.2 electron followed the gradient poorly. In a few test crystals an s electron was worth about +3.6 mm/s of shift, and a p electron −0.4."]}, "run_times": {"this_property": ["r²SCAN single point with electric field gradients (16 atoms, 726 k-points): 22 s on 16 vCPUs (Intel Xeon).", "r²SCAN single point with electric field gradients (16 atoms, 324 k-points): 47 s on 4 vCPUs (Intel Xeon).", "r²SCAN single point (16 atoms, 864 k-points): 23 s on 16 vCPUs (AMD EPYC).", "Together these used 15 vCPU-minutes."]}}